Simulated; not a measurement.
{"formula": "C28H20Cl6N4", "space_group": "P-1", "property": "effective masses", "method": {"name": "r²SCAN+rVV10 without spin–orbit coupling or phonons, as the bare bands' conductivity masses, averaged over each edge's carriers at 300 K", "program": "The DFT code and BoltzTraP2 26.3.1", "known_error": "We have no test on crystals of molecules, whose masses depend strongly on the functional, and whose real carriers often hop as small polarons."}, "notes": ["A carrier's mass is the harmonic mean over directions.", "The distance to the next band is the least at one k-point, among the states within 0.1 eV of the edge.", "Values are capped at 50 mₑ. A heavier mass is only rough, and the interpolation's noise can make it far too light.", "Coordinates of k are in the reciprocal axes of the conventional cell."], "caution": "The crystal's structure or ground state is in some doubt; see the notes after the results.", "structure": {"cell": {"a": 6.194, "b": 9.233, "c": 12.328, "alpha": 70.67, "beta": 76.96, "gamma": 83.83}, "sites": [["C", "2i", 0.0129, 0.4136, 0.1649], ["C", "2i", 0.061, 0.8997, 0.7212], ["C", "2i", 0.0635, 0.6458, 0.4299], ["C", "2i", 0.0947, 0.4231, 0.5974], ["C", "2i", 0.1002, 0.1698, 0.3078], ["C", "2i", 0.1445, 0.6574, 0.8603], ["C", "2i", 0.1399, 0.3292, 0.2488], ["C", "2i", 0.1623, 0.571, 0.5267], ["C", "2i", 0.1805, 0.8151, 0.8039], ["C", "2i", 0.2222, 0.0905, 0.3955], ["C", "2i", 0.3679, 0.1688, 0.4214], ["C", "2i", 0.3896, 0.7561, 0.1317], ["C", "2i", 0.4006, 0.3258, 0.3565], ["C", "2i", 0.4397, 0.5885, 0.6209], ["H", "2i", 0.0403, 0.5354, 0.1228], ["H", "2i", 0.0911, 0.0207, 0.6761], ["H", "2i", 0.1189, 0.7592, 0.3754], ["H", "2i", 0.1626, 0.3624, 0.6746], ["H", "2i", 0.197, 0.9691, 0.4421], ["H", "2i", 0.2447, 0.5916, 0.9229], ["H", "2i", 0.3054, 0.8683, 0.8256], ["H", "2i", 0.3472, 0.6413, 0.1923], ["H", "2i", 0.4336, 0.4665, 0.6724], ["H", "2i", 0.461, 0.1164, 0.4898], ["N", "2i", 0.2921, 0.4033, 0.2727], ["N", "2i", 0.3188, 0.6536, 0.5451], ["Cl", "2i", 0.1421, 0.8526, 0.0921], ["Cl", "2i", 0.4175, 0.2679, 0.9916], ["Cl", "2i", 0.4895, 0.1443, 0.7967]], "relaxed_in": "r²SCAN+rVV10", "starting_structure": "a measured one from the Crystallography Open Database"}, "values": {"electron_mass_mₑ": 1.7, "electron_masses_by_direction_mₑ": {"at 2° from a": 0.59, "at 22° from [1−1−1]": 20, "at 9° from [01−1]": 46}, "electron_density_of_states_mass_mₑ": 3.1, "effective_density_of_conduction_states_at_300_K_per_cm3": 1.4e+20, "conduction_bottom_at": "Γ", "distance_to_the_next_conduction_band_eV": 0.56, "hole_mass_mₑ": 1.3, "hole_masses_by_direction_mₑ": {"along a": 0.44, "at 10° from [1−1−1]": "over 50", "at 12° from [01−1]": "over 50"}, "hole_density_of_states_mass_mₑ": 4.6, "effective_density_of_valence_states_at_300_K_per_cm3": 2.5e+20, "valence_top_at": "zone-boundary point k = (0, 0.5, 0)", "distance_to_the_next_valence_band_eV": 0.67}, "ground_state": {"method": "r²SCAN+rVV10", "program": "dft", "energy_above_hull_meV_per_atom": 323, "magnetic_order": "none"}, "notes_on_the_results": {"notes": ["The valence band comes within 0.02 eV of its top at Γ too.", "Holes, whose edge lies at the zone-boundary point k = (0, 0.5, 0): 0.44 mₑ along a, 480 at 10° from [1−1−1] and 2000 at 12° from [01−1], with a harmonic mean of 1.32. Their band comes within 0.02 eV of that edge at Γ, where the gap counts as direct. Their density-of-states mass, with all bands and valleys, is 4.61 mₑ. At the edge's own wavevector, the next band lies 0.78 eV lower. Among the states within 0.1 eV of the edge, that vertical distance falls to about 0.67 eV.", "The remaining notes are on the crystal's structure and ground state.", "In our tests on crystals of molecules, so narrow a gap in r²SCAN+rVV10 was typically 25 to 40% narrower than HSE06's, which may itself be too narrow."]}, "run_times": {"this_property": ["r²SCAN+rVV10 single point with band energies, 5 runs (58 atoms, 16 k-points): from 19 s (bands at 50 k-points) to 92 s (bands at 320 k-points) on 16 vCPUs, summing to 3.8 min.", "BoltzTraP2, band interpolation and Boltzmann transport (58 atoms, 2 bands, 465 irreducible k-points): 4 s on 4 vCPUs (AMD EPYC).", "Together these used 61 vCPU-minutes."]}}